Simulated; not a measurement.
{"step": "HI* + F* → HF* + I*", "face": "Rh(111)", "about": "Part of a network of reactions for the thermal atomic layer deposition of Rh on itself. The slab was cut from the crystal at rev-vdW-DF2's lattice (a = 3.811 Å), and is 6.6 Å thick, with its lowest 50% of atoms held. In rev-vdW-DF2's tests of this slab with Cl, CO and an adatom, a finer k-mesh than the energies' moved an energy of adsorption by up to 0.01 eV (0.6%), a wider cell (where the site was the same) by 0.04 eV (2.1%), and more held layers by 0.06 eV (3.0%), where the percentages are of those energies' mean size. The clean slab has no moment in rev-vdW-DF2, but r²SCAN+rVV10 has a magnetic state that is 3 meV an atom lower, which isn't used.", "method": "Plane-wave PAW DFT in our DFT code. rev-vdW-DF2 made the structures and vibrations, from starts that learned potentials proposed, and r²SCAN+rVV10, optB88-vdW and RPBE are single points on those structures. optB88-vdW is close kin to rev-vdW-DF2, so their agreement shows little, and RPBE has no dispersion, so it binds large fragments too weakly. A star marks what is adsorbed. Each fragment is alone in its cell on a clean face, where a film that grows is crowded and rough. Energies are electronic, with no zero-point energy unless they say so. The slab is Rh64, with its lowest 32 atoms held, in a cell of 1.01 nm² by 22.5 Å, with a dipole correction. Its k-mesh is 2×2 shifted for structures and 3×3 shifted for energies, which are extrapolated from a Gaussian smearing of 0.2 eV. Each energy had a search for lower electronic states. rev-vdW-DF2's also tested for a magnet, and the other methods have spin only where it found one. Wavenumbers are with the slab held still, so by the reduced mass the stretch of a bond to one of its atoms is too low, by up to about half where that atom is much the lighter. Reactants and products are each at their lowest found, and apart, from runs that aren't among those timed here. Atoms count as bonded within 1.22 times the sum of their covalent radii plus 0.1 Å, and hollows of different stacking aren't told apart.", "search": "The learned potential PET-MAD began 36 scans and 80 guesses with the bonds half made, and refined the lowest. DFT tried 1 of the lowest paths, and a lower one may exist. Moves between sites and conformers are taken to be faster than the step. One calculator jumped between all these structures, which is the likely cause of any warning on its trajectory's energy.", "known_errors": ["Against 15 barriers of small molecules on Ru, Rh, Ir and NiAl, derived from measurements (three are those of functionals that match molecular beams, one of them RPBE), the mean absolute error was 0.41 eV (46% of the mean size) in rev-vdW-DF2, 0.50 (55%) in r²SCAN+rVV10, 0.35 (39%) in optB88-vdW and 0.16 (18%) in RPBE. On average rev-vdW-DF2 put the 7 from the gas 0.56 eV (77%) too low, the 5 splittings on the surface 0.29 eV (31%) too low and the 3 recombinations 0.28 eV (22%) too high. In rev-vdW-DF2, 29 differences between them of over 0.2 eV (0.87 on average) were 58% off, and 86% had the right sign. So rev-vdW-DF2 missed our pass mark (0.2 eV and 25%, with differences under 50% off and 85% right in sign). RPBE met it. Trends between faces are barely tested. No measured case had a halogen, a precursor or a large ligand, or was on Mo or a silicide.", "A random 162 steps were searched again on PET-MAD alone, about three times as hard and from another seed. In rev-vdW-DF2 its top was over 0.1 eV lower (about 14% of a typical barrier) in 24, and that much higher in 11. Only 10 of the lower ones were converged saddles that lead to the products, and those were at most 0.5 eV lower.", "As a test of the program alone, VASP made r²SCAN+rVV10 single points on the same structures for 1099 steps of smaller fragments without spin. Its barriers differed from our DFT code's by a mean 0.004 eV (0.6% of their mean size), and by at most 0.03."], "outcome": "On the lowest proposed path DFT found no saddle, and its start relaxed straight to the products. The top is no stationary point: DFT relaxed it with its reacting coordinates held where PET-MAD's path was highest, and with springs on any other bond within the adsorbate that was about to part.", "top_above_the_reactants_eV": {"rev-vdW-DF2": -0.09, "r²SCAN+rVV10": -0.05, "optB88-vdW": -0.06, "RPBE": -0.06, "range": "0.04 eV, of values near zero (0.04 eV without RPBE)"}, "reaction_energy_eV": {"rev-vdW-DF2": -1.82, "r²SCAN+rVV10": -1.8, "optB88-vdW": -1.73, "RPBE": -1.96, "range": "0.23 eV, 13% of their mean size (0.09 eV without RPBE)", "signs": "agree"}, "rates": {"about": "By transition-state theory, at kT/h over the highest in free energy of the top and the two sides, with no tunnelling, diffusion or count of equivalent paths. Where two fragments meet, a constant is per site, and is to be multiplied by both coverages. The adsorbate's atoms vibrate harmonically on a rigid slab, with imaginary modes and those under 50 cm⁻¹ raised to that, which understates the entropy of what is loosely bound.", "°C": [200, 300, 400], "forward": "In every method its free energy only falls, so it's at the theory's ceiling of kT/h, about 1e13 per s.", "backward": {"rev-vdW-DF2_zero_point_change_to_the_top_eV": -0.08, "rev-vdW-DF2_prefactor_over_the_top_at_300_°C_per_s": "3.4e+12", "log10_rate_constant_per_s": {"rev-vdW-DF2": [-6.1, -2.8, -0.4], "r²SCAN+rVV10": [-5.9, -2.6, -0.3], "optB88-vdW": [-5.1, -2.0, 0.2], "RPBE": [-7.6, -4.1, -1.5], "range": [2.5, 2.1, 1.7], "range_without_RPBE": [1.0, 0.8, 0.6]}}}, "in_rev-vdW-DF2": {"apart": {"HI*": "I to 1 Rh", "F*": "F to 3 Rh", "HF*": "no bond to the slab", "I*": "I to 3 Rh"}, "along_the_path": {"top": {"eV_against_the_top_on_the_structures_mesh": 0.0, "parting_I1–H2_Å": 1.62, "forming_H2–F3_Å": 2.6, "bonded": "I to 2 Rh; F to 1 Rh"}, "after": {"eV_against_the_top_on_the_structures_mesh": -1.66, "parting_I1–H2_Å": 2.61, "forming_H2–F3_Å": 0.94, "bonded": "I to 3 Rh"}}, "at_the_top": {"bonds_to_the_slab_Å": {"I1–Rh(s)": [2.67, 2.71], "F3–Rh(s)": [1.97]}, "own_bonds_Å": {"I1–H2": 1.62}, "bader_charge_e": -0.32, "bader_charges_e": {"I1": 0.34, "H2": -0.04, "F3": -0.62}, "work_function_eV": {"clean": 5.43, "with_it": 5.03}, "d_band_centre_of_the_bonded_atoms_when_clean_eV": -1.77, "largest_move_of_a_slab_atom_Å": 0.08, "wavenumbers_cm-1": "348i 137i 51 63 70 96 101 441 2201", "structure_Å": "I1 0.00 0.00 2.36; H2 -1.24 0.94 2.81; F3 -0.84 3.39 2.04; Rh(s) 0.63 1.15 0.04; Rh(s) -0.77 -1.21 0.06; Rh(s) -0.77 3.49 0.08"}}, "notes": ["In rev-vdW-DF2, r²SCAN+rVV10, optB88-vdW, RPBE the top lies below the reactants or the products, so the barrier is only the rise to the higher of those."], "run_times": ["a search for a fragment's poses with the learned potential PET-MAD (66 atoms): 242 s on 16 vCPUs (AMD EPYC).", "a search for a step's saddles with the learned potential PET-MAD (67 atoms): 1,209 s on 16 vCPUs (AMD EPYC).", "rev-vdW-DF2 search for a saddle and its ends in our DFT code, with the learned potential PET-MAD choosing the steps (67 atoms): 414 s on 16 vCPUs (AMD EPYC).", "rev-vdW-DF2 relaxation of a slab in our DFT code (64 atoms): 27 s on 16 vCPUs (AMD EPYC).", "rev-vdW-DF2 single point on a slab in our DFT code, with a search for lower electronic states, 3 runs (64 to 67 atoms): 21 to 296 s each on 16 vCPUs (AMD EPYC).", "r²SCAN+rVV10 single point on a slab in our DFT code, with a search for lower electronic states, 2 runs (64 to 67 atoms): 103 to 171 s each on 16 vCPUs (AMD EPYC).", "optB88-vdW single point on a slab in our DFT code, with a search for lower electronic states, 2 runs (64 to 67 atoms): 43 to 71 s each on 16 vCPUs (AMD EPYC).", "RPBE single point on a slab in our DFT code, with a search for lower electronic states, 2 runs (64 to 67 atoms): 26 to 48 s each on 16 vCPUs (AMD EPYC).", "rev-vdW-DF2 force constants of an adsorbate by finite differences in our DFT code (67 atoms): 355 s on 16 vCPUs (AMD EPYC)."]}